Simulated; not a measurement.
{"formula": "Y2RhGeSi", "space_group": "C2/m", "property": "relaxed structure and formation energy", "method": {"name": "r²SCAN", "program": "dft", "known_error": "On alloys and other crystals with few anions or none in our tests, it missed measured formation enthalpies by 0.05 eV per atom and volumes by 1.5% on average. Its competing phases and elements may have used any of our builds. Put on one zero, their energies agreed within 0.13 meV per atom in nine of ten, but about one magnetic run in fifty ended in another state."}, "notes": ["A learned potential took the relaxation's first steps, and DFT finished it. No distortion of lower symmetry was looked for, except any that an order of spins or orbitals brings, so the crystal may be unstable against one.", "The hull is built from a list of measured and predicted phases of these elements, in the same method. Most of those were relaxed by a learned potential and then loosely by DFT, which in a few left the potential's cell as it was.", "In our tests the cohesive energies of 22 transition metals missed by 0.4 eV per atom on average, and a compound carries its elements' errors in proportion.", "The states at the Fermi level are averaged over about 0.1 eV.", "A label such as Y1 counts that element's sites, in the structure's order.", "The formation energy is relative to hcp Y (ferromagnetic in r²SCAN, unlike the real metal; the moments lower that metal by about 40 meV per Y atom), fcc Rh, diamond Ge and diamond Si.", "Our list of phases has no other structure of this formula, so none was compared.", "r²SCAN can give a metal moments that are too large, or that the real one lacks, and can choose the wrong order."], "structure": {"cell": {"a": 10.651, "b": 4.21, "c": 10.175, "beta": 118.64}, "sites": [["Y", "4i", 0.0018, 0, 0.1739], ["Y", "4i", 0.1845, 0, 0.6078], ["Rh", "4i", 0.2672, 0, 0.1155], ["Ge", "4i", 0.4857, 0, 0.6249], ["Si", "4i", 0.3569, 0, 0.9344]], "relaxed_in": "r²SCAN", "before_relaxation": {"source": "a calculated one from the Open Quantum Materials Database", "space_group": "C2/m", "cell": {"a": 10.66, "b": 4.229, "c": 10.217, "beta": 118.53}, "sites": [["Y", "4i", 0.0012, 0, 0.1723], ["Y", "4i", 0.184, 0, 0.6121], ["Rh", "4i", 0.2691, 0, 0.1194], ["Ge", "4i", 0.4814, 0, 0.6234], ["Si", "4i", 0.3592, 0, 0.934]]}}, "values": {"formation_energy_eV_per_atom": -1.069, "energy_above_hull_meV_per_atom": 24, "cohesive_energy_eV_per_atom": 5.51, "band_gap_eV": 0.0, "states_at_fermi_level_per_eV_per_atom": 0.43, "unenhanced_sommerfeld_coefficient_mJ_per_K2_per_mol_of_atoms": 1.01, "density_g_per_cm3": 6.33, "volume_Å3_per_atom": 20.02, "magnetic_order": "ferromagnetic", "kind_of_order_is_decided_in_this_method": true, "net_moment_μB_per_formula_unit": 0.5, "dimensions_of_bonding": 3, "is_polar": false, "nearest_neighbours_Å": {"Rh–Si": 2.41, "Rh–Ge": 2.69, "Y–Ge": 2.89, "Y–Si": 2.93}, "neighbours": {"Y1": "2 Ge at 2.89 Å, 4 Rh (1 at 2.96, 2 at 3.10 and 1 at 3.16 Å), 5 Si (2 at 3.02, 2 at 3.08 and 1 at 3.43 Å) and 4 Y (1 at 3.52, 1 at 3.62 and 2 at 3.66 Å)", "Y2": "1 Si at 2.93 Å, 5 Ge (2 at 3.03, 2 at 3.05 and 1 at 3.13 Å), 2 Rh at 3.35 Å and 6 Y at 3.46 to 3.76 Å", "Rh": "3 Si (2 at 2.41 and 1 at 2.45 Å), 1 Ge at 2.69 Å, 6 Y at 2.96 to 3.35 Å and 2 Rh at 3.04 Å", "Ge": "1 Rh at 2.69 Å, 1 Ge at 2.70 Å and 7 Y at 2.89 to 3.13 Å", "Si": "3 Rh (2 at 2.41 and 1 at 2.45 Å), 1 Si at 2.68 Å and 5 Y (1 at 2.93, 2 at 3.02 and 2 at 3.08 Å) [1 more Y at 3.43 Å]"}, "shortest_distances_of_other_pairs_Å": {"Ge–Si": 3.96}, "lowest_mixture_of_other_formulas": [{"formula": "Y4Ge3", "space_group": "I-43d", "share_of_atoms": 0.467, "formation_energy_eV_per_atom": -1.013, "structure_is_by_analogy": true}, {"formula": "YRh2Si2", "space_group": "I4/mmm", "share_of_atoms": 0.333, "formation_energy_eV_per_atom": -1.194, "structure_is_from": "the Materials Project"}, {"formula": "YRhSi", "space_group": "Pnma", "share_of_atoms": 0.2, "formation_energy_eV_per_atom": -1.111, "structure_is_from": "the Materials Project"}], "energy_above_that_mixture_meV_per_atom": 24}, "run_times": {"relaxation_and_ground_state": ["The learned potential PET-MAD, first guess at the structure, which DFT may not use (10 atoms): 7 s on 4 vCPUs (AMD EPYC).", "r²SCAN single point, 2 runs (10 atoms): 15 s (160 k-points, light settings) and 21 s (64 k-points, spin-polarised) on 4 vCPUs (AMD EPYC).", "r²SCAN single point, 16 runs: from 11 s (10 atoms, 480 k-points) to 2.3 min (40 atoms, 72 k-points, spin-polarised, light settings) on 16 vCPUs (AMD EPYC), summing to 9.4 min.", "r²SCAN relaxation, 2 runs (10 atoms): 16 s (225 k-points, 6 steps) and 31 s (240 k-points, spin-polarised, 7 steps) on 16 vCPUs (AMD EPYC).", "r²SCAN single point with band energies (10 atoms, 480 k-points, bands at 377 k-points, spin-polarised): 40 s on 16 vCPUs (AMD EPYC).", "Together these used 2.9 vCPU-hours."]}}